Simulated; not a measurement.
{"formula": "Cs2RbMn2Br7", "space_group": "I4/mmm", "property": "electric field gradients and quadrupole couplings", "method": {"name": "r²SCAN+U+rVV10 (U = 1.7 eV on Mn)", "program": "dft", "known_error": "In our tests on 74 crystals, none a known magnet or with a U, 83 quadrupole couplings lay typically 10% from the measured ones, but small ones can be far off, and in four salts with nearly degenerate d orbitals Fe's Mössbauer splittings were mostly 1.6 to 3 times too large."}, "notes": ["The gradients are for atoms at rest. Vzz is the tensor's principal value of largest size. A coupling is the size of eQVzz/h, for the isotope's tabulated quadrupole moment Q (Stone, IAEA, INDC(NDS)-0833, 2021). A site's number counts its element's sites in the structure's order.", "The gradients are those of the magnetic state, whose order, uneven filling of the orbitals or slight distortion can give a site a gradient or an asymmetry that the structure's symmetry forbids. Where it makes a site's atoms differ, the largest is given. An NQR line leaves out the hyperfine field of that order, which would split it.", "The remaining notes are on the crystal's structure and ground state.", "In our tests on five chlorides and bromides, the gap in r²SCAN with a U was up to 1.5 eV too narrow.", "r²SCAN+U+rVV10 can choose the wrong magnetic order, or give one to a crystal that really has none."], "values": {"sites": {"Cs": {"Vzz_1e21_V_per_m2": -0.78, "asymmetry": 0.0, "isotope": "133Cs", "quadrupole_coupling_size_MHz": 0.065, "highest_NQR_line_MHz": 0.014}, "Rb": {"Vzz_1e21_V_per_m2": 0.36, "asymmetry": 0.0, "isotope": "87Rb", "quadrupole_coupling_size_MHz": 1.15, "highest_NQR_line_MHz": 0.573}, "Mn": {"Vzz_1e21_V_per_m2": -1.08, "asymmetry": 0.0, "isotope": "55Mn", "quadrupole_coupling_size_MHz": 8.65, "highest_NQR_line_MHz": 2.6}, "Br1": {"Vzz_1e21_V_per_m2": 22.2, "asymmetry": 0.0, "Vzz_axis": "along c (towards a neighbouring Mn)", "isotope": "79Br", "quadrupole_coupling_size_MHz": 166, "highest_NQR_line_MHz": 82.8}, "Br2": {"Vzz_1e21_V_per_m2": 12.7, "asymmetry": 0.0, "Vzz_axis": "along c (towards a neighbouring Mn)", "isotope": "79Br", "quadrupole_coupling_size_MHz": 94.7, "highest_NQR_line_MHz": 47.3}, "Br3": {"Vzz_1e21_V_per_m2": 21.0, "asymmetry": 0.06, "Vzz_axis": "at right angles to c (towards a neighbouring Mn)", "isotope": "79Br", "quadrupole_coupling_size_MHz": 157, "highest_NQR_line_MHz": 78.3}}}, "structure": {"cell": {"a": 5.361, "c": 28.07}, "sites": [["Cs", "4e", 0, 0, 0.1809], ["Rb", "2a", 0, 0, 0], ["Mn", "4e", 0, 0, 0.4033], ["Br", "2b", 0, 0, 0.5], ["Br", "4e", 0, 0, 0.3089], ["Br", "8g", 0, 0.5, 0.0916]], "relaxed_in": "r²SCAN+U+rVV10 (U = 1.7 eV on Mn)", "starting_structure": "a calculated one from the Alexandria database"}, "ground_state": {"method": "r²SCAN+U+rVV10", "program": "dft", "energy_above_hull_meV_per_atom": 24, "magnetic_order": "antiferromagnetic"}, "notes_on_the_results": {"notes": ["By Löwdin's projections, Br1's p orbital along the axis of Vzz holds 1.79 electrons, and the two across it 1.95 each on average; Br2's p orbital along the axis of Vzz holds 1.79 electrons, and the two across it 1.86 each on average; Br3's p orbital along the axis of Vzz holds 1.79 electrons, and the two across it 1.90 each on average. These counts move charge from anions to cations, so they compare only between sites with like neighbours, and to about 0.03 electron. In our tests an imbalance of under 0.2 electron followed the gradient poorly."]}, "run_times": {"this_property": ["r²SCAN+U+rVV10 single point with electric field gradients (24 atoms, 48 k-points, spin-polarised): 60 s on 16 vCPUs (Intel Xeon).", "r²SCAN+U+rVV10 single point (24 atoms, 48 k-points, spin-polarised): 29 s on 16 vCPUs (AMD EPYC).", "Together these used 24 vCPU-minutes."]}}